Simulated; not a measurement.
{"formula": "Ca4MgAl2Si3O14", "space_group": "P1", "property": "relaxed structure and formation energy", "method": {"name": "r²SCAN", "program": "dft", "known_error": "On oxides and halides in our tests, it missed measured formation enthalpies by 0.07 eV per atom and volumes by 1% on average. Its competing phases and elements may have used any of our builds. Put on one zero, their energies agreed within 0.13 meV per atom in nine of ten, but about one magnetic run in fifty ended in another state."}, "notes": ["A learned potential took the relaxation's first steps, and DFT finished it. No distortion of lower symmetry was looked for, except any that an order of spins or orbitals brings, so the crystal may be unstable against one.", "The hull is built from a list of measured and predicted phases of these elements, in the same method. Most of those were relaxed by a learned potential and then loosely by DFT, which in a few left the potential's cell as it was.", "A label such as Ca1 counts that element's sites, in the structure's order.", "Our list of phases has no other structure of this formula, so none was compared.", "The relaxed crystal is itself among the listed phases, one from the Materials Project.", "The gap in r²SCAN is typically 20 to 30% too narrow, by our tests."], "values": {"formation_energy_eV_per_atom": -3.259, "energy_above_hull_meV_per_atom": 35, "cohesive_energy_eV_per_atom": 6.22, "band_gap_eV": 5.01, "gap_is_direct": false, "least_direct_gap_eV": 5.32, "density_g_per_cm3": 3.0, "volume_Å3_per_atom": 12.6, "magnetic_order": "none", "dimensions_of_bonding": 3, "is_polar": true, "nearest_neighbours_Å": {"Si–O": 1.6, "Al–O": 1.71, "Mg–O": 1.9, "Ca–O": 2.27}, "neighbours": {"Ca1": "8 O at 2.31 to 3.05 Å and 1 Al at 2.99 Å", "Ca2 and Ca3": "8 O at 2.27 to 2.79 Å", "Ca4": "8 O at 2.36 to 3.06 Å", "Mg": "4 O at 1.90 to 1.94 Å [MgO₄ tetrahedron, angles 103 to 116°]", "Al1 and Al2": "4 O at 1.71 to 1.78 Å [AlO₄ tetrahedron, angles 99 to 121°]", "Si1, Si2 and Si3": "4 O at 1.60 to 1.67 Å [SiO₄ tetrahedron, angles 102 to 119°]", "O1": "1 Al at 1.71 Å and 3 Ca (1 at 2.35, 1 at 2.39 and 1 at 2.50 Å)", "O2, O13 and O14": "1 Si at 1.60 Å and 3 Ca at 2.43 to 2.79 Å", "O3": "1 Si at 1.62 Å, 1 Mg at 1.94 Å and 2 Ca at 2.38 and 2.66 Å", "O4 and O11": "1 Si at 1.61 Å, 1 Mg at 1.91 to 1.93 Å and 2 Ca (1 at 2.27 to 2.36 and 1 at 3.05 to 3.06 Å)", "O5, O6 and O9": "1 Si at 1.64 to 1.65 Å, 1 Al at 1.75 to 1.78 Å (Si–O–Al 119 to 120°) and 2 Ca at 2.52 to 2.79 Å", "O7": "2 Si at 1.67 Å (136° apart) and 2 Ca at 2.50 Å", "O8": "1 Si at 1.63 Å, 1 Al at 1.76 Å (Si–O–Al 134°) and 2 Ca at 2.37 and 2.42 Å", "O10": "2 Al at 1.73 and 1.77 Å (119° apart) and 2 Ca at 2.41 and 2.59 Å", "O12": "1 Al at 1.73 Å, 1 Mg at 1.90 Å and 2 Ca at 2.31 and 2.57 Å"}, "shortest_distances_of_other_pairs_Å": {"Al–Si": 2.94, "Mg–Si": 3.0, "Al–Al": 3.01, "Ca–Si": 3.03, "Mg–Al": 3.06, "Si–Si": 3.1, "Ca–Ca": 3.51, "Ca–Mg": 3.72}, "lowest_mixture_of_other_formulas": [{"formula": "Ca3Al2Si3O12", "space_group": "Ia-3d", "share_of_atoms": 0.417, "formation_energy_eV_per_atom": -3.313, "structure_is_from": "the Materials Project"}, {"formula": "Ca2SiO4", "space_group": "Pnma", "share_of_atoms": 0.292, "formation_energy_eV_per_atom": -3.327, "structure_is_from": "the Materials Project"}, {"formula": "MgAl2O4", "space_group": "Fd-3m", "share_of_atoms": 0.146, "formation_energy_eV_per_atom": -3.254, "structure_is_from": "the Materials Project"}, {"formula": "CaMgSiO4", "space_group": "Pnma", "share_of_atoms": 0.146, "formation_energy_eV_per_atom": -3.217, "structure_is_from": "the Materials Project"}], "energy_above_that_mixture_meV_per_atom": 35}, "measured": ["Measured on Ca4Al2MgSi3O14 (melilite, P-421m): density 2.95 g/cm³."], "structure": {"cell": {"a": 5.023, "b": 7.742, "c": 7.777, "alpha": 90.12, "beta": 89.68, "gamma": 89.62}, "sites": [["Ca", "1a", 0, 0, 0], ["Ca", "1a", 0.0238, 0.3421, 0.332], ["Ca", "1a", 0.0233, 0.849, 0.5247], ["Ca", "1a", 0.0347, 0.5292, 0.8442], ["Mg", "1a", 0.5222, 0.1776, 0.6641], ["Al", "1a", 0.5291, 0.6765, 0.1741], ["Al", "1a", 0.5688, 0.8137, 0.8133], ["Si", "1a", 0.4626, 0.0313, 0.3042], ["Si", "1a", 0.4741, 0.3224, 0.0303], ["Si", "1a", 0.585, 0.5349, 0.5222], ["O", "1a", 0.2275, 0.8096, 0.8139], ["O", "1a", 0.266, 0.5389, 0.5169], ["O", "1a", 0.3056, 0.0904, 0.477], ["O", "1a", 0.3316, 0.2924, 0.8483], ["O", "1a", 0.3312, 0.4989, 0.1093], ["O", "1a", 0.3242, 0.8483, 0.2467], ["O", "1a", 0.3469, 0.168, 0.1556], ["O", "1a", 0.7083, 0.6628, 0.6683], ["O", "1a", 0.7283, 0.6058, 0.3442], ["O", "1a", 0.7257, 0.7455, 0.0046], ["O", "1a", 0.7294, 0.3513, 0.5545], ["O", "1a", 0.7383, 0.9995, 0.7567], ["O", "1a", 0.7804, 0.0276, 0.3053], ["O", "1a", 0.792, 0.3239, 0.039]], "relaxed_in": "r²SCAN", "before_relaxation": {"source": "a calculated one from the Materials Project", "space_group": "P1", "cell": {"a": 5.087, "b": 7.812, "c": 7.873, "alpha": 90.1, "beta": 90.04, "gamma": 90.12}, "sites": [["Ca", "1a", 0, 0, 0], ["Ca", "1a", 0.0001, 0.3293, 0.3476], ["Ca", "1a", 0.0174, 0.8473, 0.539], ["Ca", "1a", 0.0223, 0.5172, 0.8439], ["Mg", "1a", 0.5123, 0.1719, 0.6792], ["Al", "1a", 0.5186, 0.6709, 0.1796], ["Al", "1a", 0.5617, 0.8106, 0.8223], ["Si", "1a", 0.4555, 0.0272, 0.3188], ["Si", "1a", 0.4561, 0.3154, 0.04], ["Si", "1a", 0.57, 0.5292, 0.5335], ["O", "1a", 0.2207, 0.8046, 0.8198], ["O", "1a", 0.2514, 0.5263, 0.533], ["O", "1a", 0.2992, 0.0818, 0.492], ["O", "1a", 0.3031, 0.2686, 0.8638], ["O", "1a", 0.3172, 0.4972, 0.1055], ["O", "1a", 0.322, 0.8429, 0.2588], ["O", "1a", 0.3341, 0.1687, 0.1766], ["O", "1a", 0.6965, 0.6648, 0.6721], ["O", "1a", 0.7057, 0.5877, 0.3501], ["O", "1a", 0.7175, 0.7455, 0.0145], ["O", "1a", 0.722, 0.3507, 0.5794], ["O", "1a", 0.7354, 0.9956, 0.7655], ["O", "1a", 0.7732, 0.0306, 0.322], ["O", "1a", 0.7733, 0.3173, 0.0421]]}}, "notes_on_the_results": {"notes": ["Through their 8 O, Ca1, Ca3 and Ca4 each share a face with 1 Ca, edges with 4 Ca, 1 Al and 2 Si, and corners with 2 Mg, 3 Al and 2 Si. Through its 8 O, Ca2 shares a face with 1 Ca, edges with 4 Ca and 3 Si, and corners with 2 Mg, 2 Al and 3 Si. Through its 4 O, Mg shares corners with 8 Ca, 1 Al and 3 Si. Through its 4 O, Al1 shares corners with 8 Ca, 1 Al (Al–O–Al 119°) and 3 Si. Through its 4 O, Al2 shares edges with 3 Ca, and corners with 3 Ca, 1 Mg, 1 Al (Al–O–Al 119°) and 1 Si. Through their 4 O, Si1 and Si2 each share edges with 3 Ca, and corners with 3 Ca, 1 Mg, 1 Al and 1 Si (Si–O–Si 136°). Through its 4 O, Si3 shares edges with 3 Ca, and corners with 3 Ca, 1 Mg and 2 Al.", "The formation energy is relative to fcc Ca, hcp Mg, fcc Al, diamond Si and O₂ molecules.", "No moments survive from a start with parallel spins.", "The band gap is indirect, from the zone-boundary point k = (0.5, 0, 0) to Γ. The least direct gap lies at Γ. Here k is in the reciprocal axes of the conventional cell."]}, "run_times": {"relaxation_and_ground_state": ["The learned potential PET-MAD, first guess at the structure, which DFT may not use (24 atoms): 23 s on 4 vCPUs (Intel Xeon).", "r²SCAN single point (24 atoms, 36 k-points, spin-polarised): 24 s on 4 vCPUs (AMD EPYC 9R45).", "r²SCAN single point (24 atoms, 128 k-points): 22 s on 16 vCPUs (AMD EPYC).", "r²SCAN relaxation (24 atoms, 36 k-points, 6 steps): 14 s on 16 vCPUs (AMD EPYC).", "r²SCAN single point with band energies, 2 runs (24 atoms, 36 k-points): 13 s (bands at 29 k-points) and 32 s (bands at 124 k-points) on 16 vCPUs (AMD EPYC).", "Together these used 25 vCPU-minutes."]}}